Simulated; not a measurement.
{"formula": "ScSb0.5As0.5", "space_group": "Fm-3m", "property": "random alloy", "of": {"alloy": "ScSb1-xAsx", "x": 0.5}, "method": {"name": "r²SCAN+rVV10 on a special quasirandom cell of 60 atoms, at 0 K and without the entropy of mixing", "program": "Our DFT code, and icet 4.0 for the arrangement", "known_error": "We have no test on such alloys, and in our tests on eight alloys of two metals, the mixing energy missed the measured or fitted one by 17 meV per atom on average, and by 48 in Cu–Au."}, "notes": ["Neither end member was found to have moments, and the cell was calculated without spin.", "The distances are means over each shared site's 6 nearest atoms.", "The formation energy is relative to hcp Sc (ferromagnetic in r²SCAN+rVV10, unlike the real metal; the moments lower that metal by about 40 meV per Sc atom), rhombohedral Sb and grey As."], "structure": {"cell": {"a": 5.662}, "sites": [["Sc", "4a", 0, 0, 0], [{"Sb": 0.5, "As": 0.5}, "4b", 0.5, 0.5, 0.5]], "relaxed_in": "r²SCAN+rVV10", "starting_structure": "one between the relaxed ScSb and ScAs, both begun in the structure of ScSb, which is a measured one from the Crystallography Open Database"}, "values": {"mixing_energy_meV_per_atom": 33.5, "interaction_parameter_eV_per_shared_site": 0.268, "formation_energy_eV_per_atom": -1.338, "density_g_per_cm3": 5.24, "volume_Å3_per_atom": 22.69, "volume_above_vegards_law_percent": 0.2, "mean_nearest_neighbour_distances_Å": {"Sc–Sb": 2.89, "Sc–As": 2.78}}, "ground_state": {"method": "r²SCAN+rVV10", "program": "our DFT code", "energy_above_hull_meV_per_atom": 33}, "repeats": [{"of": "a random alloy's supercell", "report": ["VASP and our DFT code each calculated the alloy's cell and its end members' again in r²SCAN+rVV10, with the atoms held. The cell had fewer k-points than for its values, whose error the two codes share.", "VASP's mixing energy is 0.4 meV per atom higher, and its forces on the cell differ by up to 0.01 eV/Å."], "run_times": {"this_calculation": ["Our DFT code, r²SCAN+rVV10 single point (60 atoms, 36 k-points): 1.7 min on 16 vCPUs (AMD EPYC).", "Our DFT code, r²SCAN+rVV10 single point, 2 runs (2 atoms): 5 s (17×17×17 k-mesh) and 7 s (16×16×16 k-mesh) on 4 vCPUs (AMD EPYC)."]}}], "notes_on_the_results": {"notes": ["The mixing energy takes the end members on the cell's own k-points, and would be 33.7 meV per atom with them on their usual meshes. In our tests on small cells of metals, the k-points left errors of up to 4 meV per atom in the mixing energy.", "The structure is the supercell's average, in ScSb's symmetry, and the atoms lie up to 0.18 Å from its sites. A learned potential took the relaxation's first steps, and DFT finished it.", "Another structure of this formula, one from Alexandria in space group P6_3/mmc, lies 23 meV per atom below the crystal. That structure has a formation energy of −1.361 eV per atom and 22.8 Å³ per atom, and is listed with 8 atoms in its primitive cell. On its own mesh of k-points, that structure's gap is zero in r²SCAN+rVV10."]}, "run_times": {"this_property": ["Our DFT code, r²SCAN+rVV10 single point, 4 runs (2 atoms): from 4 s (10×10×10 k-mesh, spin-polarised, light settings) to 6 s (6×6×6 k-mesh, spin-polarised) on 4 vCPUs (AMD EPYC), summing to 19 s.", "Our DFT code, r²SCAN+rVV10 relaxation, 2 runs (2 atoms, 4 steps): 8 s (12×12×12 k-mesh) and 12 s (16×16×16 k-mesh) on 4 vCPUs (AMD EPYC).", "Our DFT code, r²SCAN+rVV10 single point with band energies (2 atoms, 1,024 k-points, bands at 145 k-points): 5 s on 4 vCPUs (AMD EPYC).", "Our DFT code, r²SCAN+rVV10 single point with density of states (2 atoms, 14×14×14 k-mesh): 5 s on 4 vCPUs (AMD EPYC).", "Our DFT code, r²SCAN+rVV10+SOC single point with density of states (2 atoms, 14×14×14 k-mesh): 7 s on 16 vCPUs (AMD EPYC).", "The learned potential PET-MAD, first guess at the structure, which DFT may not use (2 atoms): 16 s on 4 vCPUs (AMD EPYC).", "Our DFT code, r²SCAN+rVV10 single point, 6 runs (2 atoms): from 5 s (6×6×6 k-mesh, spin-polarised) to 13 s (2,400 k-points) on 4 vCPUs (AMD EPYC), summing to 46 s.", "Our DFT code, r²SCAN+rVV10 single point (60 atoms, 80 k-points): 3.0 min on 16 vCPUs (AMD EPYC).", "Our DFT code, r²SCAN+rVV10 relaxation, 2 runs (2 atoms): 10 s (13×13×13 k-mesh, 4 steps) and 11 s (17×17×17 k-mesh, 3 steps) on 4 vCPUs (AMD EPYC).", "Our DFT code, r²SCAN+rVV10 relaxation (60 atoms, 36 k-points, 4 steps): 2.8 min on 16 vCPUs (AMD EPYC).", "Our DFT code, r²SCAN+rVV10 single point with band energies (2 atoms, 10×10×10 k-mesh, bands at 177 k-points): 4 s on 4 vCPUs (AMD EPYC).", "The learned potential PET-MAD, relaxations of the shaken end members, with the choice of their supercell, 2 runs: 30 s (60 atoms) and 48 s (110 atoms) on 4 vCPUs (AMD EPYC).", "Our DFT code, HSE06 single point with band energies, 2 runs (2 atoms, 7×7×7 k-mesh, bands at 2 k-points): 6 to 7 s each on 16 vCPUs (AMD EPYC).", "icet and the learned potential PET-MAD, search for a special quasirandom structure, and its relaxation to start DFT from (60 atoms): 32 s on 4 vCPUs (AMD EPYC).", "Together these used 1.9 vCPU-hours.", "Of these, the runs added for a random alloy's supercell (methods run: r²SCAN+rVV10, a learned potential, HSE06) used 1.9 vCPU-hours.", "A calculation may also rest on runs that weren't added for it.", "Its runs, timed or not, include those on its pure end members."]}}